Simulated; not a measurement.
{"formula": "Sr2TaMoO6", "space_group": "Fm-3m", "property": "refractive index and optical absorption", "method": {"name": "r²SCAN+U by independent particles, moved to HSE06's gap, without excitons, local fields, phonons or spin–orbit coupling", "program": "dft", "known_error": "We have no test on magnets, and in our tests on 54 other crystals with direct gaps over 1.2 eV, it missed the refractive index measured below the gap by 3% on average."}, "notes": ["In a magnet one shift for all transitions is crude, and those within an ion's own shell, which colour many such crystals, are missing. Its magnetic order, with its orbitals, has less symmetry than the given structure, and so adds to any difference between polarisations. Domains, or warmth, would average that part out.", "Spin–orbit coupling, which is left out, may change the gap and this spectrum.", "The onsets share the error of HSE06's gap. In our one test on a magnet of a 4d or 5d metal HSE06's gap was about 2 eV wider than the measured one, and in 44 magnetic insulators of 3d metals it missed by 0.7 eV on average.", "The remaining notes are on the crystal's structure and ground state.", "The gap in r²SCAN+U may be too narrow, but a U on Mo or W can also open a gap in a crystal that is really a metal.", "r²SCAN+U can choose the wrong magnetic order, or give one to a crystal that really has none."], "caution": "Some of these results are doubtful; see the notes after them.", "values": {"refractive_index_at_long_wavelengths": 2.3, "electronic_permittivity": 5.29, "refractive_index_at_589_nm": 2.51, "abbe_number": null, "onset_of_direct_absorption_at_1_per_μm_eV": 2.8, "onset_above_band_gap_eV": 1.44, "onset_of_direct_absorption_at_10_per_μm_eV": 2.89, "direct_absorption_at_589_nm_per_μm": 0.055, "efficiency_of_an_ideal_solar_cell_0.5_μm_thick_by_direct_absorption_percent": 3.7}, "structure": {"cell": {"a": 8.101}, "sites": [["Sr", "8c", 0.25, 0.25, 0.25], ["Ta", "4a", 0, 0, 0], ["Mo", "4b", 0.5, 0.5, 0.5], ["O", "24e", 0.2433, 0, 0]], "relaxed_in": "r²SCAN+U (U = 2.7 eV on Mo)", "starting_structure": "a calculated one from the Alexandria database"}, "ground_state": {"method": "r²SCAN+U", "program": "dft", "energy_above_hull_meV_per_atom": 22, "magnetic_order": "antiferromagnetic"}, "notes_on_the_results": {"notes": ["Every transition is moved down by 0.33 eV, which makes the least direct gap 1.90 eV, as in HSE06. The band gap in HSE06 is 1.36 eV, and without phonons nothing is absorbed between the two.", "The transition across r²SCAN+U's least direct gap is weak: its Kane energy 2|p|²/m is 0.04 eV, as a mean over polarisations. That is summed over the 2 transitions within about 0.03 eV of the lowest. The first transition at that point whose mean Kane energy is 1 eV or more lies 0.99 eV higher.", "Direct absorption that is under 1 per μm, but can still matter in a thick piece, begins at the least direct gap of 1.90 eV.", "The polarisations' onsets lie close together: their spread, from where one reaches 1 per μm to where all do, is 0.05 eV.", "Up to 9 eV, the mean ε₂, smoothed by 0.1 eV, has peaks of 9.8 at 3.1 eV, 6.0 at 5.8 eV, 6.1 at 6.7 eV and 6.3 at 8.4 eV.", "Light of 589 nm lies above the direct gap, so the index there is the real part of a complex one, which we haven't tested and which can change fast with the wavelength. The mean index rises by 0.3052 from 656 to 486 nm, for an Abbe number of 5.0, which doesn't count, since the crystal absorbs at or near those wavelengths.", "Sunlight (AM1.5G) offers 34.4 mA/cm² above the band gap of 1.36 eV, of which a film 500 nm thick on a mirror, with no reflection at its front, absorbs 4.0 by direct transitions. With only the radiative loss of a perfect absorber with that gap, a film's efficiency would be 3.7%. With so indirect a gap a real film also absorbs with a phonon's help, as silicon does, and could be far more efficient.", "The order of its spins splits polarisations that the given structure makes alike, so the spread of the onsets is unsure, and the birefringence may owe something to that order.", "HSE06 can hold up moments and open a false gap in a compound of a 4d or 5d metal that is really a metal, as many ruthenates and molybdates are.", "The remaining notes are on the crystal's structure and ground state.", "The crystal lies 22 meV per atom above another structure of this formula, one from Alexandria in space group P2_1/c."]}, "run_times": {"this_property": ["HSE06 single point, 2 runs (20 atoms, 32 k-points, spin-polarised): 21 to 26 s each on 16 vCPUs (AMD EPYC).", "PBEsol+U single point (20 atoms, 8 k-points, spin-polarised): 8 s on 4 vCPUs (AMD EPYC).", "r²SCAN+U single point with independent-particle optics (20 atoms, 150 k-points, 75-point k-mesh for the optics, 182 bands, k·p interpolation between the k-points, spin-polarised): 72 s on 16 vCPUs (AMD EPYC).", "r²SCAN+U single point with independent-particle optics (20 atoms, 150 k-points, 1 k-point for the optics, 69 empty bands, spin-polarised): 27 s on 16 vCPUs (AMD EPYC).", "Together these used 39 vCPU-minutes."]}}